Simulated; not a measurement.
{"formula": "PuHSe", "space_group": "P-6m2", "property": "orbital make-up of the electronic states", "method": {"name": "r²SCAN, with Löwdin's projections of the states", "program": "our DFT code", "known_error": "In our tests on 61 crystals, our DFT code and VASP agreed within 0.05 eV on a centre and 1 point on a share nine times in ten, but another choice of orbitals often changes a share by 10 to 60% of itself, and typically moves a centre by 0.1 eV, or by 0.3 for an early metal's d and 0.7 for a metal's p."}, "notes": ["Our DFT code projects the states on free atoms' orbitals, made orthogonal by Löwdin's method, and our own script averages over energy, so counts and shares are approximate.", "A shell's centre is the mean energy of the middle 80% of its filled states, over all its element's atoms, and its marks are the means around their 10% and 90% points. Its count includes its share of the bonds, so a formally empty shell has one too.", "Energies are from the Fermi level, and states are counted down to −12 eV, or −17 for Pu 6d and Se 4p. A shell may have gaps between its marks, so its centre is a mean and needn't be a level. Weight in a distant band can pull a mark far out, and the centre too.", "In reality the 5f states of Pu are much changed by spin–orbit coupling and by correlation, which are left out, so their figures are only a rough guide.", "Densities of states are of both spins, and are converged to about 5%, except beside narrow peaks and in dips. Those at the Fermi level are averaged over about 0.1 eV, so beside a steep edge they take in its tail.", "The rest of the states lies in shells that aren't named, such as most elements' outer s, or in no orbital, as between the atoms. Most metals' empty p shells aren't projected on, so their neighbours' counts and shares take in part of that weight.", "The d shell of Pu is wide enough to take in part of the neighbours' states, so its weight in the filled states and at the Fermi level can be too high.", "These states are calculated without spin–orbit coupling, which would split Se 4p.", "The remaining notes are on the crystal's structure and ground state.", "A partly filled 5f shell has several states in r²SCAN, and a calculation can end in one that is up to 0.1 eV per atom above the lowest, with another gap and another ranking of the magnetic orders. In our tests, r²SCAN's volumes for metals with moments on plutonium ran from 6% too small to 10% too large.", "The ground state's moments on plutonium are the spins alone, without the orbital moments that spin–orbit coupling brings. The real moments on plutonium, and their order, may be quite different, and in many such metals they vanish.", "DFT can miss strong correlation in the 5f bands of plutonium, so the real states at the Fermi level may be quite different.", "r²SCAN can give a metal moments that are too large, or that the real one lacks, and can choose the wrong order."], "caution": "Some of these results are doubtful; see the notes after them.", "structure": {"cell": {"a": 3.927, "c": 3.997}, "sites": [["Pu", "1a", 0, 0, 0], ["H", "1c", "1/3", "2/3", 0], ["Se", "1f", "2/3", "1/3", 0.5]], "relaxed_in": "r²SCAN", "starting_structure": "a calculated one from the Alexandria database"}, "values": {"filled_shells": {"Pu 6d": {"electrons_per_atom": 2.2, "centre_eV": null, "lower_mark_eV": null, "upper_mark_eV": -1.9}, "Pu 5f": {"electrons_per_atom": 5.3, "centre_eV": -1.0, "lower_mark_eV": -2.3, "upper_mark_eV": -0.2}, "H 1s": {"electrons_per_atom": 1.0, "centre_eV": -3.71, "lower_mark_eV": -5.3, "upper_mark_eV": -2.4}, "Se 4p": {"electrons_per_atom": 4.3, "centre_eV": -3.04, "lower_mark_eV": -4.8, "upper_mark_eV": -2.1}}, "states_at_the_fermi_level_per_eV_per_atom": 0.13, "mean_states_per_eV_per_atom_in_ranges_from_the_fermi_level": {"−1.5 to 0 eV": 0.9, "−0.3 to 0 eV": 1.15, "0 to 0.3 eV": 0.062, "0 to 1.5 eV": 0.47}, "shares_at_the_fermi_level_percent": {"Pu 5f": 88, "Se 4p": 7, "Pu 6d": 5, "the rest": 1}, "states_at_the_fermi_level_per_eV_per_atom_of_its_element": {"Pu 6d": 0.018, "Pu 5f": 0.33, "H 1s": 0.0, "Se 4p": 0.025}}, "ground_state": {"method": "r²SCAN", "program": "our DFT code", "energy_above_hull_meV_per_atom": 0, "magnetic_order": "ferromagnetic", "kind_of_order_is_decided_in_this_method": false}, "notes_on_the_results": {"notes": ["Part of Pu 6d lies far down, among the s bands, which pull its lower mark down to −11.3 eV, and can pull its centre too, which comes out at −4.09 eV, so neither is given as a value.", "Averaged over about 0.1 eV, the curve that gives the ranges' means has 0.361 at its own Fermi level, so the figures at the Fermi level depend much on how the states are smeared and sampled.", "Within 1.5 eV of the Fermi level the density of states, per eV and atom and averaged over about 0.1 eV, is highest (1.80) at +0.55 eV. It stays above half of that from +0.43 to +0.72 eV. Within 1.5 eV of the Fermi level it is lowest (0.017) at −1.05 eV.", "The remaining notes are on the crystal's structure and ground state.", "The magnetic order is undecided, since an order that lay near or below parallel spins in rougher runs has no final run on this structure.", "The gap depends on the magnetic order: on the k-points of the final runs in r²SCAN, an order with opposed spins at +9.5 meV per Pu has a gap of about 0.4 eV, where the given order has none.", "A distortion to a lower symmetry shifts atoms by up to 0.01 Å, which is averaged out in the structure that is given.", "The ground state's bands, in r²SCAN, touch or overlap only slightly, and that functional can close a real gap.", "Spin–orbit coupling takes the ground state's density of states at the Fermi level from 0.13 to 0.05 per eV per atom."]}, "run_times": {"this_property": ["Our DFT code, r²SCAN single point with density of states (6 atoms, 10×10×10 k-mesh, 19×19×19 k-mesh for the density of states, spin-polarised): 3.5 min on 16 vCPUs (Intel Xeon)."]}}